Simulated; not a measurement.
{"formula": "PdAuGa4", "space_group": "P4/mmm", "property": "Bader charges", "method": {"name": "r²SCAN, with Bader's analysis of the density", "program": "our DFT code", "known_error": "In our tests on over 100 crystals, our DFT code's and VASP's mean charges of an element differed by 0.01 e in the median, and by about 0.3 e at most, in perchlorates, where our DFT code's match a calculation with all the electrons."}, "notes": ["A Bader charge is not an oxidation state: in a salt it's usually smaller, and in an alloy it also counts how the atoms share the space.", "Our own script averages the atoms' charges, and gives any maximum of the density on a bond between two like atoms of a non-metal or metalloid to those atoms.", "Electrons between the atoms, as in an electride, count as an atom's unless the density has a maximum there.", "The values leave out spin–orbit coupling."], "structure": {"cell": {"a": 4.228, "c": 6.055}, "sites": [["Pd", "1a", 0, 0, 0], ["Au", "1d", 0.5, 0.5, 0.5], ["Ga", "4i", 0, 0.5, 0.2383]], "relaxed_in": "r²SCAN", "starting_structure": "a calculated one from the Alexandria database"}, "values": {"mean_charges_e": {"Pd": -0.97, "Au": -1.14, "Ga": 0.53}, "mean_basin_volumes_Å3": {"Pd": 20.5, "Au": 24.5, "Ga": 15.8}}, "ground_state": {"method": "r²SCAN", "program": "our DFT code", "energy_above_hull_meV_per_atom": 3, "magnetic_order": "none"}, "run_times": {"this_property": ["Our DFT code, r²SCAN single point with Bader charges (6 atoms, 810 k-points): 16 s on 4 vCPUs (AMD EPYC)."]}}